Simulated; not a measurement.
{"property": "binding of a point defect to a dislocation", "host": "CdTe", "host_structure": "zinc-blende", "dislocation": "30° Shockley partial", "burgers_vector": "1/6⟨112⟩, 2.68 Å long", "line": "⟨110⟩", "glide_plane": "{111}", "core": "Cd core", "form": "glide set, unreconstructed", "defect": "interstitial Cu", "series": ["Interstitials at the 30° Shockley partial (Cd core) in CdTe, by defect", "Interstitial Cu at the dislocations of CdTe, by dislocation"], "definition": "The defect's energy in the perfect crystal less that at its best place found at the core, each over the same cell without it, so that a positive value means attraction. The defect is defined by the atoms added and removed, and may take any shape. The main value has the Fermi level at the middle of each method's own gap, and on each side the charge that HSE06 makes stable there, among those found. The cores' own bands keep their filling.", "cell": "A periodic cell of 576 atoms, 18.5 Å long along the line, has two straight dislocations of opposite sign, joined by a ribbon of intrinsic stacking fault. Each lies 22 Å from the nearest other, and the cell was strained to cancel its mean stress, except along the line. The two cores are chemically unlike, and can carry opposite charges, which shifts each one's electrostatic potential. One dislocation takes the defect.", "method": "Plane-wave PAW DFT in our DFT code, at 0 K, with no vibrations or spin–orbit coupling. Every run has a cutoff of 330 eV (the middle of its fade, and below the program's default for many elements), with our DFT code's larger frozen core for Cd and Te, and Gaussian smearing of 0.01 eV. r²SCAN relaxed the structures, at its own lattice. The values in HSE06 and a dielectric-dependent r²SCAN hybrid (13.3% exact exchange, which is 1/ε∞ in r²SCAN) are single points on those. Each supercell's energy follows our DFT code's search for lower electronic states, magnetic ones included. The reference is a perfect supercell of 576 atoms with the same length along the line. Forces are under 0.02 eV/Å, at the k-point (¼, ¼, ¼). Charged cells have Kumagai and Oba's correction, with r²SCAN's static permittivity (a mean of 10.7), and the two cells are aligned by the potential at the atoms farthest from the cores. A charge counts only where our own test finds its carriers bound to the defect, and not spread through the cell or along a core. A carrier that only a hybrid's own relaxation would trap is missed.", "search": "At the core the learned potential PET-MAD made 96 relaxations, from unlike hollows and other places and from random leaps. At each charge of the main search another learned potential relaxed 76 starts. In 120 more in all, the interstitial had changed places with a near atom. DFT relaxed 24 structures: the lowest of those, and at other charges its own lowest, and some for their likeness to the crystal's best. The perfect crystal was searched likewise, with 10 in DFT.", "known_errors": "This kind of calculation missed its small check against measurements. In Si, r²SCAN binds neutral O 44% and neutral B 90% more strongly than measured, and neutral Au 53% more weakly, though measurements average over sites. A weaker check of sites, mostly against images of nitride alloys, passed with 9 of 10: in eight cases in GaN, AlN and diamond (four from one experiment) r²SCAN puts the solute on the observed side of the core, as its size alone would, and in GaN it picks the dislocation that gathers more Al, but not the one that gathers more Mg. Binding energies in other hosts, and the charge levels, are unchecked. In 15 repeats, a cell with 1.8 times the atoms changed r²SCAN's binding by 0.025 eV (3%) on average, and by up to 0.08 eV (20%) for a charged dopant in GaAs. In 5, a longer line changed it by 0.016 eV (1%) on average. In 29 random cases, two searches from different seeds, one twice as wide and neither with exchanges of atoms, gave main values within 0.05 eV in 25. For a vacancy and an interstitial in SiC they differed by 0.6 and 0.7 eV (19 and 66%). In 6 cases the energy at some charge differed by over 0.1 eV, so the other charges and the levels are less sure. On 67 bindings in 14 semiconductors, r²SCAN in VASP differed by 0.024 eV (2%) on average, and at most by 0.18 eV (43%), for Cu in InP. That leaves out five in which VASP ended in another spin state, and those in which it gave no value. In 58 tests of r²SCAN, PBEsol and RPBE on small cells, these settings gave forces within 0.5% of those at 600 eV with the default cores.", "doubts": ["A charged defect's binding here includes the electrostatic potential of a charged line, which depends on the distance to the other core, and in a real crystal on its screening."], "charge": {"at_the_core": 1, "in_the_perfect_crystal": 1}, "binding_energy_eV": {"r²SCAN": 0.09, "HSE06": 0.07, "dielectric-dependent r²SCAN hybrid": 0.08}, "agreement": "All find attraction. They span 0.02 eV, or 25% of their mean size.", "by_charge": {"+3": {"r²SCAN at the core": "leaves holes in a band", "r²SCAN in the perfect crystal": "leaves holes in a band"}, "+1": {"r²SCAN at the core": "3 Te + 3 Cd at 2.61–2.95 Å, 0.0 μB", "r²SCAN in the perfect crystal": "3 Te + 3 Cd at 2.64–2.92 Å, 0.0 μB", "binding_eV": {"r²SCAN": 0.09, "HSE06": 0.07}}, "0": {"r²SCAN at the core": "4 Cd + 3 Te at 2.61–2.89 Å, 1.0 μB", "r²SCAN in the perfect crystal": "leaves electrons in a band"}, "−1": {"r²SCAN at the core": "4 Cd + 3 Te at 2.54–2.94 Å, 0.0 μB", "r²SCAN in the perfect crystal": "leaves electrons in a band"}, "−3": {"r²SCAN at the core": "leaves electrons in a band", "r²SCAN in the perfect crystal": "not calculated"}}, "charge_levels": {"about": "Transitions between the charges that count, in eV above the perfect crystal's valence edge, so with no shallow, hydrogen-like ones. HSE06 has only the charges that r²SCAN makes stable in or near its gap, at the core or in the crystal. The core's are given only within the window in which the clean core stays neutral, as judged by the clean array's bands and by opening or forming a bond to trap two carriers, with like trials of one.", "r²SCAN": {"crystal's_gap": 1.17, "in_the_perfect_crystal": "none found", "window": [0.36, 1.12], "at_the_core": {"+1/−1": 0.85}, "binding_eV_with_the_Fermi_level_at_the_window's_ends": [0.09, 0.62]}, "HSE06": {"crystal's_gap": 1.52, "in_the_perfect_crystal": "none found", "window": [0.38, 1.46], "at_the_core": {"+1/−1": 1.2}, "binding_eV_with_the_Fermi_level_at_the_window's_ends": [0.07, 0.6]}}, "by_place": {"about": "r²SCAN's binding at each unlike place that it relaxed, with the charge +1 there and in the perfect crystal.", "columns": ["x from the core's middle (Å)", "y", "the clean site's volume (% over the crystal's)", "nearest atoms", "binding (eV)"], "rows": [[13.1, -0.9, -0.2, "3 Te + 3 Cd at 2.61–2.95 Å", 0.09], [6.8, -2.4, 0.7, "3 Te + 3 Cd at 2.60–3.12 Å", -0.1], [-2.8, -6.2, 1.7, "3 Te + 3 Cd at 2.62–2.97 Å", -0.15], [4.2, -2.4, 1.3, "3 Te + 2 Cd at 2.59–2.75 Å", -0.18], [-2.7, 2.9, -1.2, "3 Te + 3 Cd at 2.61–3.08 Å", -0.23], [-2.9, -6.2, 1.7, "3 Te + 3 Cd at 2.62–3.00 Å", -0.25], [-3.4, -4.8, 2.0, "3 Te + 3 Cd at 2.64–2.96 Å", -0.26], [-2.1, 1.4, 2.1, "3 Te + 3 Cd at 2.62–2.92 Å", -0.32], [-2.2, 1.5, 2.1, "3 Te + 3 Cd at 2.60–3.04 Å", -0.36]]}, "structures_in_r²SCAN": {"about": "Of the main states. Atoms are given in Å from the guest, with z along the line, and at the core y normal to {111}. The crystal's nearest neighbours are 2.84 Å apart. An interstitial's clean site is the six nearest atoms of the clean cell. A Löwdin charge depends on its basis, and suits only a comparison of the two places.", "clean_core": {"period_ang": 4.64, "in_9.27_ang_of_line": {"rings_of_3_4_5_or_7_atoms": {}, "atoms_without_their_four_usual_neighbours": {"Cd bonded to 3 Te": 2}}, "shortest_and_longest_bonds_ang": {"Cd–Te": [2.75, 2.91]}, "least_and_greatest_bond_angle_deg": [93, 125]}, "at_the_core": {"ang_from_the_core's_middle": 13.1, "side": "away from the extra half-plane (stretched)", "clean_site's_Voronoi_volume_percent_over_the_crystal's": -0.2, "electron's_potential_energy_at_the_clean_site_over_the_far_atoms'_eV": 0.05, "nearest_atoms": "3 Te + 3 Cd at 2.61–2.95 Å", "host_atoms_that_moved_over_0.3_bonds": 0, "Lowdin_charge_e": 0.5, "moment_added_to_the_cell_muB": 0.0, "charge_correction_eV": 0.06, "atoms": ["Cu 0.00 0.00 0.00", "Te 1.24 -0.22 2.28", "Te 1.22 -0.21 -2.31", "Te -2.67 -0.22 0.02", "Cd 2.69 0.88 0.00", "Cd -1.45 0.85 -2.40", "Cd -1.42 0.85 2.44", "Cd 1.10 -3.10 2.14", "Cd 1.11 -3.09 -2.48", "Cd -2.89 -3.10 -0.13", "Te -1.17 3.65 -2.08", "Te -1.17 3.65 2.58", "Te 2.86 3.69 0.23", "Te 2.44 -4.00 -0.18", "Te -1.58 -4.02 2.20", "Te -1.58 -4.02 -2.46"]}, "in_the_perfect_crystal": {"nearest_atoms": "3 Te + 3 Cd at 2.64–2.92 Å", "host_atoms_that_moved_over_0.3_bonds": 0, "Lowdin_charge_e": 0.5, "moment_added_to_the_cell_muB": 0.0, "charge_correction_eV": 0.06, "atoms": ["Cu 0.00 0.00 0.00", "Te 2.12 1.30 -0.90", "Te -0.52 -2.43 -0.90", "Te -1.84 1.30 1.38", "Cd 2.26 -1.60 -0.90", "Cd 0.87 2.34 1.51", "Cd -1.92 -1.60 1.51", "Te -1.88 1.33 -3.24", "Cd 0.79 2.28 -3.26", "Cd -1.89 -1.51 -3.26", "Cd -3.23 2.28 -0.95", "Te 2.18 1.31 3.77", "Te -0.51 -2.49 3.77", "Te 3.52 -2.49 1.45", "Cd 2.17 -1.54 3.76"]}}, "run_times": ["r²SCAN relaxation of the host alone in the dipole's cell, with a search for lower electronic states, in our DFT code (576 atoms): 81 s on one H200.", "a search of a defect's sites and shapes, with the learned potential PET-MAD, 2 runs (576 atoms): 210 to 388 s each on 16 vCPUs (AMD EPYC).", "r²SCAN relaxation of the defect in the dipole's cell, with a search for lower electronic states, in our DFT code, 24 runs (577 atoms): 90 to 511 s each on one H100.", "relaxations with a learned potential, and not DFT, 12 runs (577 atoms): 6 to 23 s each on one shared H100.", "r²SCAN relaxation of the host after the guest has left, in the dipole's cell, with a search for lower electronic states, in our DFT code, 2 runs (576 atoms): 79 to 94 s each on one H100.", "HSE06 single point of the defect in the dipole's cell, with a search for lower electronic states, in our DFT code, 3 runs (577 atoms): 191 to 198 s each on one H100.", "HSE06 single point of the host alone in the dipole's cell, with a search for lower electronic states, in our DFT code (576 atoms): 143 s on one H200.", "r²SCAN relaxation of carriers that the clean core traps, in the dipole's cell, with a search for lower electronic states, in our DFT code, 2 runs (576 atoms): 77 to 381 s each on one H200.", "r²SCAN relaxation of carriers that the clean core traps, in the dipole's cell, with a search for lower electronic states, in our DFT code, 4 runs (576 atoms): 81 to 231 s each on one H100.", "dielectric-dependent r²SCAN hybrid single point of the defect in the dipole's cell, with a search for lower electronic states, in our DFT code (577 atoms): 259 s on one H100.", "dielectric-dependent r²SCAN hybrid single point of the host alone in the dipole's cell, with a search for lower electronic states, in our DFT code (576 atoms): 204 s on one H200.", "r²SCAN relaxation of the host alone in the perfect supercell, with a search for lower electronic states, in our DFT code (576 atoms): 61 s on one H100.", "r²SCAN relaxation of the defect in the perfect supercell, with a search for lower electronic states, in our DFT code, 10 runs (577 atoms): 89 to 117 s each on one H100.", "HSE06 single point of the defect in the perfect supercell, with a search for lower electronic states, in our DFT code (577 atoms): 203 s on one H100.", "HSE06 single point of the host alone in the perfect supercell, with a search for lower electronic states, in our DFT code (576 atoms): 135 s on one H200.", "dielectric-dependent r²SCAN hybrid single point of the defect in the perfect supercell, with a search for lower electronic states, in our DFT code (577 atoms): 257 s on one H100.", "dielectric-dependent r²SCAN hybrid single point of the host alone in the perfect supercell, with a search for lower electronic states, in our DFT code (576 atoms): 201 s on one H200."]}